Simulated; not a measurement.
{"formula": "InGaO3", "space_group": "P6_3/mmc", "property": "relaxed structure and ground state", "method": {"name": "BLYP", "program": "dft", "in_general": "The crystal is relaxed with density functional theory in a plane-wave PAW code, using BLYP, a GGA functional, with spin. DFT starts from a learned potential's guess (PET-MAD or PET-OMat) where that lies near the starting structure, and from the starting structure too where the guess goes far. A few collinear magnetic orders are tried wherever a moment survives, and the relaxation keeps the starting symmetry unless such an order lowers it. All this is at 0 K, for perfectly ordered crystals, without zero-point energy, spin–orbit coupling, a Hubbard U or long-range dispersion forces."}, "values": {"volume_Å3_per_atom": 12.33, "density_g_per_cm3": 6.26, "formation_energy_eV_per_atom": -1.689, "band_gap_eV": 1.18, "least_direct_gap_eV": 1.38, "magnetic_order": "none"}, "structure": {"cell": {"a": 3.394, "c": 12.354}, "sites": [["In", "2a", 0, 0, 0], ["Ga", "2c", "1/3", "2/3", 0.25], ["O", "2b", 0, 0, 0.25], ["O", "4f", "1/3", "2/3", 0.0873]], "relaxed_in": "BLYP", "starting_structure": "a measured one from the Crystallography Open Database", "before_relaxation": {"space_group": "P6_3/mmc", "cell": {"a": 3.31, "c": 12.039}, "sites": [["In", "2a", 0, 0, 0], ["Ga", "2c", "1/3", "2/3", 0.25], ["O", "2b", 0, 0, 0.25], ["O", "4f", "1/3", "2/3", 0.0861]]}}, "measured": ["Measured at an unlisted temperature: a = 3.310 Å and c = 12.039 Å (Shannon and Prewitt, Journal of Inorganic and Nuclear Chemistry 30, 1389, 1968; COD 4031807). The relaxed volume is 7.9% larger. In the measured cell, the relaxed fractional coordinates put every atom within 0.02 Å of its measured place."], "notes_on_the_results": {"notes": ["Relaxed InGaO₃: space group P6_3/mmc, 10 atoms in the primitive cell, 12.33 Å³ per atom, 6.26 g/cm³", "Neighbours: In has 6 O at 2.24 Å [InO₆ octahedron, angles 81 to 99°]. Ga has 5 O (3 at 1.96 and 2 at 2.01 Å) [GaO₅ trigonal bipyramid]. O1 has 3 Ga at 1.96 Å. O2 has 1 Ga at 2.01 Å and 3 In at 2.24 Å. The shortest In–In distance is 3.39 Å, Ga–Ga 3.39 Å and In–Ga 3.66 Å.", "Formation energy: −1.689 eV per atom, from tetragonal In (space group I4/mmm), α-Ga (space group Cmce) and O₂ molecules.", "Magnetism: no moments survive from a start with parallel spins.", "Band gap (BLYP): 1.18 eV, indirect, from a point near k = (0.25, 0, 0) to Γ. The least direct gap is 1.38 eV, at Γ. Here k is in the reciprocal axes of the conventional cell."]}, "run_times": {"this_calculation": ["BLYP single point, 2 runs (10 atoms): 5 s (363 k-points) and 6 s (98 k-points, spin-polarised) on 4 vCPUs (AMD EPYC).", "BLYP relaxation (10 atoms, 98 k-points, 6 steps): 7 s on 4 vCPUs (AMD EPYC).", "BLYP single point with band energies, 2 runs (10 atoms, 98 k-points): 5 s (bands at 13 k-points) and 7 s (bands at 58 k-points) on 4 vCPUs (AMD EPYC).", "Together these used 2.0 vCPU-minutes."]}}